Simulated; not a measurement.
{"formula": "Pt7ZnGe2Bi2", "space_group": "I4/mmm", "property": "relaxed structure and formation energy", "method": {"name": "r²SCAN", "program": "dft", "known_error": "On alloys and other crystals with few anions or none in our tests, it missed measured formation enthalpies by 0.05 eV per atom and volumes by 1.5% on average. Its competing phases and elements may have used any of our builds. Put on one zero, their energies agreed within 0.13 meV per atom in nine of ten, but about one magnetic run in fifty ended in another state."}, "notes": ["A learned potential took the relaxation's first steps, and DFT finished it. No distortion of lower symmetry was looked for, except any that an order of spins or orbitals brings, so the crystal may be unstable against one.", "The values with spin–orbit coupling rest on a further run, with no atom moved. All the others leave it out. In our tests on four compounds of Pb, formation energies lay 0.12 eV per atom below measured enthalpies on average without the coupling, and 0.03 below with it.", "The hull is built from a list of measured and predicted phases of these elements, in the same method. Most of those were relaxed by a learned potential and then loosely by DFT, which in a few left the potential's cell as it was.", "In our tests the cohesive energies of 22 transition metals missed by 0.4 eV per atom on average, and a compound carries its elements' errors in proportion.", "Without spin–orbit coupling, which lowers free atoms of Tl, Pb, Bi and Po, the cohesive energy is too high.", "The states at the Fermi level are averaged over about 0.1 eV.", "A label such as Pt1 counts that element's sites, in the structure's order.", "Our list of phases has no other structure of this formula, so none was compared."], "structure": {"cell": {"a": 3.935, "c": 30.205}, "sites": [["Pt", "2a", 0, 0, 0], ["Pt", "4e", 0, 0, 0.1956], ["Pt", "8g", 0, 0.5, 0.0652], ["Zn", "2b", 0, 0, 0.5], ["Ge", "4e", 0, 0, 0.1154], ["Bi", "4e", 0, 0, 0.2897]], "relaxed_in": "r²SCAN", "before_relaxation": {"source": "a calculated one from the Alexandria database", "space_group": "I4/mmm", "cell": {"a": 3.968, "c": 30.562}, "sites": [["Pt", "2a", 0, 0, 0], ["Pt", "4e", 0, 0, 0.1954], ["Pt", "8g", 0, 0.5, 0.0652], ["Zn", "2b", 0, 0, 0.5], ["Ge", "4e", 0, 0, 0.1156], ["Bi", "4e", 0, 0, 0.2895]]}}, "values": {"formation_energy_eV_per_atom": -0.322, "energy_above_hull_meV_per_atom": 89, "cohesive_energy_eV_per_atom": 4.79, "band_gap_eV": 0.0, "states_at_fermi_level_per_eV_per_atom": 0.49, "unenhanced_sommerfeld_coefficient_mJ_per_K2_per_mol_of_atoms": 1.15, "density_g_per_cm3": 14.16, "volume_Å3_per_atom": 19.49, "magnetic_order": "none", "formation_energy_with_spin_orbit_eV_per_atom": -0.272, "band_gap_with_spin_orbit_eV": 0.0, "states_at_fermi_level_with_spin_orbit_per_eV_per_atom": 0.45, "dimensions_of_bonding": 3, "is_polar": false, "nearest_neighbours_Å": {"Pt–Ge": 2.42, "Pt–Zn": 2.78, "Pt–Bi": 2.82}, "neighbours": {"Pt1": "4 Zn at 2.78 Å and 8 Pt at 2.78 Å [cuboctahedron]", "Pt2": "1 Ge at 2.42 Å and 5 Bi (4 at 2.82 and 1 at 2.84 Å)", "Pt3": "2 Ge at 2.49 Å (105° apart), 6 Pt at 2.78 Å and 2 Zn at 2.78 Å", "Zn": "12 Pt at 2.78 Å [cuboctahedron]", "Ge": "5 Pt (1 at 2.42 and 4 at 2.49 Å)", "Bi": "5 Pt (4 at 2.82 and 1 at 2.84 Å) [square pyramid]"}, "shortest_distances_of_other_pairs_Å": {"Bi–Bi": 3.67, "Zn–Zn": 3.94, "Ge–Ge": 3.94, "Ge–Bi": 3.99}, "lowest_mixture_of_other_formulas": [{"formula": "Pt2Ge", "space_group": "I4/mmm", "share_of_atoms": 0.5, "formation_energy_eV_per_atom": -0.428, "structure_is_by_analogy": true}, {"formula": "PtBi", "space_group": "P6_3/mmc", "share_of_atoms": 0.333, "formation_energy_eV_per_atom": -0.277, "structure_is_from": "the Materials Project"}, {"formula": "PtZn", "space_group": "P4/mmm", "share_of_atoms": 0.167, "formation_energy_eV_per_atom": -0.632, "structure_is_from": "the Materials Project"}], "energy_above_that_mixture_meV_per_atom": 89}, "notes_on_the_results": {"notes": ["The formation energy is relative to fcc Pt, hcp Zn, diamond Ge and rhombohedral Bi.", "No lower state came from starting with parallel spins."]}, "run_times": {"relaxation_and_ground_state": ["The learned potential PET-MAD, first guess at the structure, which DFT may not use (12 atoms): 13 s on 4 vCPUs (AMD EPYC).", "r²SCAN single point, 5 runs (12 atoms): from 23 s (49 k-points, spin-polarised) to 51 s (243 k-points, spin-polarised, light settings) on 4 vCPUs (Intel Xeon), summing to 3.1 min.", "r²SCAN relaxation (12 atoms, 200 k-points, 5 steps): 17 s on 16 vCPUs (Intel Xeon).", "r²SCAN single point with band energies (12 atoms, 200 k-points, bands at 119 k-points): 12 s on 16 vCPUs (AMD EPYC).", "r²SCAN single point with density of states (12 atoms, 81 k-points, 648-point k-mesh for the density of states): 41 s on 4 vCPUs (Intel Xeon).", "r²SCAN+SOC single point with density of states (12 atoms, 81 k-points, 648-point k-mesh for the density of states): 16 s on 16 vCPUs (AMD EPYC).", "Together these used 28 vCPU-minutes."]}}